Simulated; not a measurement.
{"formula": "LuPO4", "space_group": "I4_1/amd", "property": "relaxed structure and ground state", "method": {"name": "PBE+D3", "program": "dft", "in_general": "The crystal is relaxed with density functional theory in a plane-wave PAW code, using PBE+D3, with spin. That is PBE, a GGA functional, with the D3(BJ) correction for dispersion forces. DFT starts from a learned potential's guess (PET-MAD or PET-OMat) where that lies near the starting structure, and from the starting structure too where the guess goes far. A few collinear magnetic orders are tried wherever a moment survives, and the relaxation keeps the starting symmetry unless such an order lowers it. All this is at 0 K, for perfectly ordered crystals, without zero-point energy, spin–orbit coupling or a Hubbard U."}, "structure": {"origin_choice": 2, "cell": {"a": 6.82, "c": 5.982}, "sites": [["Lu", "4a", 0, 0.75, 0.125], ["P", "4b", 0, 0.25, 0.375], ["O", "16h", 0, 0.0729, 0.2123]], "relaxed_in": "PBE+D3", "starting_structure": "a measured one from the Crystallography Open Database", "before_relaxation": {"space_group": "I4_1/amd", "origin_choice": 2, "cell": {"a": 6.79, "c": 5.956}, "sites": [["Lu", "4a", 0, 0.75, 0.125], ["P", "4b", 0, 0.25, 0.375], ["O", "16h", 0, 0.0723, 0.2163]]}}, "values": {"volume_Å3_per_atom": 11.59, "density_g_per_cm3": 6.44, "formation_energy_eV_per_atom": -3.035, "band_gap_eV": 5.99, "least_direct_gap_eV": 5.99, "magnetic_order": "none"}, "measured": ["Measured at 298 K: a = 6.790 Å and c = 5.956 Å (Patwe et al., American Mineralogist, 2009; COD 9013507). The relaxed volume is 1.3% larger. In the measured cell, the relaxed fractional coordinates put every atom within 0.03 Å of its measured place."], "notes_on_the_results": {"notes": ["Relaxed LuPO₄: space group I4_1/amd, 12 atoms in the primitive cell, 11.59 Å³ per atom, 6.44 g/cm³", "Neighbours: Lu has 8 O (4 at 2.26 and 4 at 2.35 Å) [distorted LuO₈ triangular dodecahedron]. P has 4 O at 1.55 Å. O has 1 P at 1.55 Å and 2 Lu at 2.26 and 2.35 Å. The shortest Lu–Lu distance is 3.72 Å.", "Formation energy: −3.035 eV per atom, from hcp Lu (space group P6_3/mmc), black P (space group Cmce; measured enthalpies usually start from red P or else from white P, which lies higher) and O₂ molecules.", "Magnetism: no moments survive from a start with parallel spins.", "Band gap (PBE+D3): 5.99 eV, direct, at Γ."]}, "run_times": {"this_calculation": ["PBE+D3 single point, 2 runs (12 atoms): 5 s (4×4×4 k-mesh, spin-polarised) and 5 s (256 k-points) on 4 vCPUs (AMD EPYC).", "PBE+D3 relaxation (12 atoms, 4×4×4 k-mesh, 6 steps): 6 s on 4 vCPUs (AMD EPYC).", "PBE+D3 single point with band energies, 2 runs (12 atoms, 4×4×4 k-mesh): 3 s (bands at 3 k-points) and 5 s (bands at 50 k-points) on 4 vCPUs (AMD EPYC).", "s-dftd3, D3 dispersion energies at several volumes (12 atoms): 1 s on 4 vCPUs (AMD EPYC).", "Together these used 1.7 vCPU-minutes."]}}